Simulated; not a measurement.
{"formula": "Sr2Pb2HoCu3O8", "space_group": "P2_1/c", "property": "refractive index and optical absorption", "method": {"name": "r²SCAN by independent particles, moved to HSE06's gap, without excitons, local fields, phonons or spin–orbit coupling", "program": "our DFT code", "known_error": "We have no test on magnets or with 4f electrons held in the core, and in our tests on 54 other crystals with direct gaps over 1.2 eV, it missed the refractive index measured below the gap by 3% on average."}, "notes": ["The onsets share the error of HSE06's gap. In our tests on nine magnetic oxides of copper, HSE06's gap was always wider than the measured one, by 1.4 eV on average.", "Coordinates of k are in the reciprocal axes of the conventional cell.", "The remaining notes are on the crystal's structure and ground state.", "Ho is calculated as trivalent, with its 4f electrons held in the core, so their moment and levels are left out. Its PAW file is pslibrary's, regenerated with an added f projector that was set by agreement with VASP.", "r²SCAN binds monovalent Cu in oxides too weakly against divalent Cu and the metal, by about 0.1 eV for each Cu atom in our test against measurement. So it makes Cu₂O unstable against CuO and Cu, though the real one is stable.", "The ground state's values with spin–orbit coupling are our DFT code's without it, plus the changes that VASP finds in r²SCAN, since our DFT code can't add it with our PAW files that hold 4f electrons in the core.", "r²SCAN can choose the wrong magnetic order, or give one to a crystal that really has none."], "caution": "Some of these results are doubtful; see the notes after them.", "structure": {"cell": {"a": 15.704, "b": 5.412, "c": 5.372, "beta": 90.47}, "sites": [["Sr", "4e", 0.2196, 0.001, 0.0063], ["Pb", "4e", 0.3876, 0.0056, 0.4957], ["Ho", "2a", 0, 0, 0], ["Cu", "2b", 0.5, 0, 0], ["Cu", "4e", 0.1023, 0.5004, 0.0026], ["O", "4e", 0.0903, 0.7501, 0.2522], ["O", "4e", 0.092, 0.25, 0.2522], ["O", "4e", 0.2498, 0.5083, 0.0063], ["O", "4e", 0.3856, 0.0678, 0.0511]], "relaxed_in": "r²SCAN", "starting_structure": "a calculated one from the Open Quantum Materials Database"}, "values": {"refractive_index_at_long_wavelengths": 2.39, "electronic_permittivity": 5.69, "refractive_index_at_589_nm": 2.61, "refractive_index_at_589_nm_by_polarisation": {"at 3° from a": 2.44, "along b": 2.69, "nearly perpendicular to the ab plane": 2.69}, "birefringence_at_long_wavelengths": 0.143, "birefringence_at_589_nm": 0.245, "abbe_number": null, "onset_of_direct_absorption_at_1_per_μm_eV": 2.45, "onset_above_band_gap_eV": 0.03, "onset_of_direct_absorption_at_10_per_μm_eV": 2.97, "direct_absorption_at_589_nm_per_μm": 0, "efficiency_of_an_ideal_solar_cell_0.5_μm_thick_by_direct_absorption_percent": 12.8}, "ground_state": {"method": "r²SCAN", "program": "our DFT code", "energy_above_hull_meV_per_atom": 7, "magnetic_order_without_4f_moments": "antiferromagnetic"}, "notes_on_the_results": {"notes": ["Every transition is moved up by 1.69 eV, which makes the least direct gap 2.45 eV, as in HSE06. The band gap in HSE06 is 2.42 eV, and without phonons nothing is absorbed between the two.", "The transition across r²SCAN's least direct gap, at the zone-boundary point k = (0.5, 0.5, −0.5), is weak: its Kane energy 2|p|²/m is 0.14 eV, as a mean over polarisations. Several states lie at each end, and the Kane energy is summed over those at one end. The first transition at that point whose mean Kane energy is 1 eV or more lies 1.63 eV higher.", "Some polarisation reaches 1 per μm at 2.45 eV, and at 2.59 eV all of them do, a spread of 0.14 eV. The first polarisation lies perpendicular to the bc plane and the last along c, 90° apart.", "Up to 9 eV, the mean ε₂, smoothed by 0.1 eV, has peaks of 7.5 at 3.1 eV and 6.8 at 5.4 eV.", "The mean index rises by 0.2941 from 656 to 486 nm, for an Abbe number of 5.5, which doesn't count, since the crystal absorbs at or near those wavelengths.", "Sunlight (AM1.5G) offers 7.2 mA/cm² above the band gap of 2.42 eV, of which a film 500 nm thick on a mirror, with no reflection at its front, absorbs 6.6. With only the radiative loss of a perfect absorber with that gap, a film's efficiency would be 12.8%. That is as uncertain as the absorption near the edge.", "The shift exceeds the gap that it corrects, so the strength of the absorption near the edge is uncertain. Where that absorption is strong, the index is uncertain too, even at long wavelengths. In a magnet one shift for all transitions is crude, and those within an ion's own shell, which colour many such crystals, are missing. If p, d or f levels of Pb form a band edge, spin–orbit coupling mixes them, which can brighten a weak or forbidden transition, though not one that parity forbids, and can shrink the spread between polarisations. The 4f electrons of Ho are held in the core, so every transition from or to them is missing, and the real crystal can absorb light below these onsets.", "The remaining notes are on the crystal's structure and ground state.", "The ground state's band edges weren't searched for again with spin–orbit coupling, so its gap with that may be too wide.", "Without a U, the gap in r²SCAN of a compound with moments on an open d shell can be several times too narrow."]}, "run_times": {"this_property": ["Our DFT code, HSE06 single point with band energies (32 atoms, 18 k-points, bands at 8 k-points, spin-polarised): 21 min on 16 vCPUs (AMD EPYC).", "Our DFT code, r²SCAN single point with independent-particle optics (32 atoms, 100 k-points, 50-point k-mesh for the optics, 291 bands, k·p interpolation between the k-points, spin-polarised): 4.2 min on 16 vCPUs (AMD EPYC).", "Our DFT code, r²SCAN single point with independent-particle optics (32 atoms, 100 k-points, 1 k-point for the optics, 72 empty bands, spin-polarised): 3.3 min on 16 vCPUs (AMD EPYC).", "Together these used 7.6 vCPU-hours."]}}